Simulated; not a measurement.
{"formula": "Ba2MnB6O12", "space_group": "R-3", "property": "electric field gradients and quadrupole couplings", "method": {"name": "r²SCAN+U (U = 1.7 eV on Mn)", "program": "dft", "known_error": "In our tests on 74 crystals, none a known magnet or with a U, 83 quadrupole couplings lay typically 10% from the measured ones, but small ones can be far off, and in four salts with nearly degenerate d orbitals Fe's Mössbauer splittings were mostly 1.6 to 3 times too large."}, "notes": ["The gradients are for atoms at rest. Vzz is the tensor's principal value of largest size. A coupling is the size of eQVzz/h, for the isotope's tabulated quadrupole moment Q (Stone, IAEA, INDC(NDS)-0833, 2021). A site's number counts its element's sites in the structure's order.", "The gradients are those of the magnetic state, whose order, uneven filling of the orbitals or slight distortion can give a site a gradient or an asymmetry that the structure's symmetry forbids. Where it makes a site's atoms differ, the largest is given. An NQR line leaves out the hyperfine field of that order, which would split it.", "The remaining notes are on the crystal's structure and ground state.", "In our tests on oxides of divalent Mn or Ni, the gap in r²SCAN with a U was mostly too narrow, by up to 1.8 eV.", "r²SCAN+U can choose the wrong magnetic order, or give one to a crystal that really has none."], "caution": "The crystal's structure or ground state is in some doubt; see the notes after the results.", "values": {"sites": {"Ba": {"Vzz_1e21_V_per_m2": 8.06, "asymmetry": 0.0, "isotope": "137Ba", "quadrupole_coupling_size_MHz": 46.0, "highest_NQR_line_MHz": 23.0}, "Mn": {"Vzz_1e21_V_per_m2": -2.23, "asymmetry": 0.0, "isotope": "55Mn", "quadrupole_coupling_size_MHz": 17.8, "highest_NQR_line_MHz": 5.34}, "B": {"Vzz_1e21_V_per_m2": 2.56, "asymmetry": 0.66, "Vzz_axis": "along c", "isotope": "11B", "quadrupole_coupling_size_MHz": 2.51, "highest_NQR_line_MHz": 1.34}, "O1": {"Vzz_1e21_V_per_m2": -6.36, "asymmetry": 0.31, "isotope": "17O", "quadrupole_coupling_size_MHz": 3.94, "highest_NQR_line_MHz": 1.16}, "O2": {"Vzz_1e21_V_per_m2": 7.78, "asymmetry": 0.47, "isotope": "17O", "quadrupole_coupling_size_MHz": 4.82, "highest_NQR_line_MHz": 1.39}}}, "structure": {"cell": {"a": 7.118, "c": 16.914}, "sites": [["Ba", "6c", 0, 0, 0.2106], ["Mn", "3a", 0, 0, 0], ["B", "18f", 0.0523, 0.2217, 0.5873], ["O", "18f", 0.0023, 0.7598, 0.0828], ["O", "18f", 0.0497, 0.2133, 0.4114]], "relaxed_in": "r²SCAN+U (U = 1.7 eV on Mn)", "starting_structure": "a measured one from the Crystallography Open Database"}, "ground_state": {"method": "r²SCAN+U", "program": "dft", "energy_above_hull_meV_per_atom": 0, "magnetic_order": "ferromagnetic", "kind_of_order_is_decided_in_this_method": false}, "notes_on_the_results": {"notes": ["By Löwdin's projections, B's p orbital along the axis of Vzz holds 0.54 electrons, and the two across it 0.63 each on average. These counts move charge from anions to cations, so they compare only between sites with like neighbours, and to about 0.03 electron. So small an imbalance says little about the gradient.", "The remaining notes are on the crystal's structure and ground state.", "The magnetic order is undecided, since the lowest states are too close to rank with confidence.", "The gap depends on the order: in r²SCAN+U and on the same k-points, another state, with opposed spins and no net moment, has a gap that is 0.11 eV wider."]}, "run_times": {"this_property": ["r²SCAN+U single point with electric field gradients (21 atoms, 6×6×6 k-mesh, spin-polarised): 12 s on 16 vCPUs (AMD EPYC).", "r²SCAN+U single point (21 atoms, 6×6×6 k-mesh, spin-polarised): 20 s on 16 vCPUs (AMD EPYC).", "Together these used 8.5 vCPU-minutes."]}}